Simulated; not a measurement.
{"formula": "Ba8In8O19", "space_group": "Cm", "property": "effective masses", "method": {"name": "r²SCAN without spin–orbit coupling or phonons, as the bare bands' conductivity masses, averaged over each edge's carriers at 300 K", "program": "The DFT code and BoltzTraP2 26.3.1", "known_error": "We have no test on bands as narrow as its holes', whose masses depend strongly on the functional, and whose real carriers often hop as small polarons, while in our tests the electrons' masses of 12 semiconductors were 8% off HSE06's."}, "notes": ["A carrier's mass is the harmonic mean over directions.", "The distance to the next band is the least at one k-point, among the states within 0.1 eV of the edge.", "A density-of-states mass gives the effective density of states at 300 K, and can lie under the conductivity mass where a band isn't parabolic.", "The calculated cell is nearly 2 copies of a smaller one. That folds the bands, so the next band can be the same one, brought from another wavevector.", "The remaining notes are on the crystal's structure and ground state.", "The gap of an oxide of Zn, Cd, In or tetravalent Sn in r²SCAN is often half the real one."], "values": {"electron_mass_mₑ": 0.55, "electron_masses_by_direction_mₑ": {"along b": 0.38, "at 9° from [10−1]": 0.67, "at 8° from [101]": 0.74}, "electron_density_of_states_mass_mₑ": 0.56, "effective_density_of_conduction_states_at_300_K_per_cm3": 1e+19, "distance_to_the_next_conduction_band_eV": 0.85, "hole_mass_mₑ": 8.6, "hole_masses_by_direction_mₑ": {"along b": 6.2, "at 22° from [10−1]": 6.6, "at 21° from [101]": 29}, "hole_density_of_states_mass_mₑ": 6.9, "effective_density_of_valence_states_at_300_K_per_cm3": 4.5e+20, "distance_to_the_next_valence_band_eV": 0.02}, "structure": {"cell": {"a": 8.632, "b": 16.593, "c": 8.498, "beta": 91.66}, "sites": [["Ba", "4b", 0, 0.1372, 0], ["Ba", "4b", -0.0008, 0.36, 0.5024], ["Ba", "4b", 0.0183, 0.3614, 0.9884], ["Ba", "4b", 0.0235, 0.1454, 0.4871], ["In", "2a", 0.2398, 0, 0.7801], ["In", "2a", 0.3007, 0, 0.2261], ["In", "2a", 0.7503, 0, 0.3308], ["In", "2a", 0.8013, 0, 0.6852], ["In", "4b", 0.2585, 0.2526, 0.2419], ["In", "4b", 0.2576, 0.2527, 0.7441], ["O", "2a", 0.0053, 0, 0.8278], ["O", "2a", 0.365, 0, 0.9926], ["O", "2a", 0.5077, 0, 0.3554], ["O", "4b", 0.0074, 0.2412, 0.7469], ["O", "4b", 0.008, 0.2595, 0.2471], ["O", "4b", 0.2162, 0.1133, 0.2605], ["O", "4b", 0.2198, 0.3883, 0.7602], ["O", "4b", 0.2604, 0.2583, 0.4926], ["O", "4b", 0.2619, 0.243, 0.9933], ["O", "4b", 0.275, 0.1144, 0.702], ["O", "4b", 0.2832, 0.39, 0.2181]], "relaxed_in": "r²SCAN", "starting_structure": "a calculated one from the Materials Project"}, "ground_state": {"method": "r²SCAN", "program": "dft", "energy_above_hull_meV_per_atom": 15, "magnetic_order": "none"}, "run_times": {"this_property": ["r²SCAN single point with band energies, 6 runs (35 atoms, 16 k-points): from 22 s (bands at 14 k-points) to 3.5 min (bands at 320 k-points) on 16 vCPUs (AMD EPYC), summing to 13 min.", "r²SCAN single point with band energies (35 atoms, 16 k-points, bands at 1 k-point): 34 s on 4 vCPUs (AMD EPYC).", "BoltzTraP2, band interpolation and Boltzmann transport (35 atoms, 3 bands, 462 irreducible k-points): 7 s on 4 vCPUs (AMD EPYC).", "Together these used 3.5 vCPU-hours."]}}